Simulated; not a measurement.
{"formula": "Sm3CuGeS7", "space_group": "P6_3", "property": "refractive index and optical absorption", "method": {"name": "r²SCAN by independent particles, moved to HSE06's gap, without excitons, local fields, phonons or spin–orbit coupling", "program": "our DFT code"}, "notes": ["The 4f electrons of Sm are held in the core, so every transition from or to them is missing, and the real crystal can absorb light below these onsets.", "The onsets share the error of HSE06's gap. In our tests on 80 compounds of Cu or Ag, HSE06 missed the measured gap by 0.35 eV on average, and was usually too narrow.", "Coordinates of k are in the reciprocal axes of the conventional cell.", "The remaining notes are on the crystal's structure and ground state.", "Sm is calculated as trivalent, with its 4f electrons held in the core, so their moment and levels are left out. Its PAW file is pslibrary's, regenerated with an added f projector that was set by agreement with VASP.", "Sm's empty 4f level may really lie below the conduction band, and narrow the gap.", "r²SCAN puts Cu's and Ag's filled d levels too high, so such a compound's gap is typically 0.6 to 1.1 eV too narrow, and can close."], "values": {"refractive_index_at_long_wavelengths": 2.6, "electronic_permittivity": 6.76, "refractive_index_at_589_nm": 2.77, "refractive_index_at_589_nm_by_polarisation": {"across c": 2.8, "along c": 2.7}, "birefringence_at_long_wavelengths": 0.072, "birefringence_at_589_nm": 0.099, "abbe_number": 12, "onset_of_direct_absorption_at_1_per_μm_eV": 3.09, "onset_above_band_gap_eV": 0.43, "onset_of_direct_absorption_at_10_per_μm_eV": 3.48, "direct_absorption_at_589_nm_per_μm": 0, "efficiency_of_an_ideal_solar_cell_0.5_μm_thick_by_direct_absorption_percent": 3.5}, "structure": {"cell": {"a": 10.057, "c": 5.826}, "sites": [["Sm", "6c", 0.1294, 0.3569, 0], ["Cu", "2a", 0, 0, 0.0389], ["Ge", "2b", "1/3", "2/3", 0.4167], ["S", "2b", "1/3", "2/3", 0.7912], ["S", "6c", 0.0933, 0.2539, 0.5257], ["S", "6c", 0.1026, 0.582, 0.2616]], "relaxed_in": "r²SCAN", "starting_structure": "a calculated one from the Materials Project"}, "ground_state": {"method": "r²SCAN", "program": "our DFT code", "energy_above_hull_meV_per_atom": 0, "magnetic_order_without_4f_moments": "none"}, "notes_on_the_results": {"notes": ["Every transition is moved up by 0.68 eV, which makes the least direct gap 2.90 eV, as in HSE06. The band gap in HSE06 is 2.66 eV, and without phonons nothing is absorbed between the two.", "The transition across r²SCAN's least direct gap, at a point near k = (0.33, 0.25, 0), is weak: its Kane energy 2|p|²/m is 0.01 eV, as a mean over polarisations (0.02 across c and 0.00 along c). The first transition at that point whose mean Kane energy is 1 eV or more lies 1.35 eV higher.", "Some polarisation reaches 1 per μm at 3.08 eV, and at 3.23 eV all of them do, a spread of 0.15 eV. By axis, it is first reached at 3.08 eV across c and 3.23 eV along c.", "Up to 10 eV, the mean ε₂, smoothed, has peaks of 3.7 at 3.7 eV, 6.6 at 4.2 eV and 10 at 6.5 eV.", "Sunlight (AM1.5G) offers 4.4 mA/cm² above the band gap of 2.66 eV, of which a film 500 nm thick on a mirror, with no reflection at its front, absorbs 1.6 by direct transitions. With only the radiative loss of a perfect absorber with that gap, a film's efficiency would be 3.5%."], "on_the_method": {"known_error": "We have no test with 4f electrons held in the core, and in our tests on 54 other crystals with direct gaps over 1.2 eV, it missed the refractive index measured below the gap by 3% on average."}}, "run_times": {"this_property": ["Our DFT code, HSE06 single point with band energies (24 atoms, 36 k-points, bands at 6 k-points): 8.4 min on 16 vCPUs (AMD EPYC).", "Our DFT code, r²SCAN single point with independent-particle optics, 2 runs (24 atoms, 45 k-points): 91 s (1 k-point for the optics, 70 empty bands) and 16 min (127 empty bands) on 4 vCPUs (AMD EPYC).", "Together these used 3.4 vCPU-hours."]}}